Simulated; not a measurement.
{"formula": "Fr2VI5", "space_group": "Fmm2", "property": "effective masses", "method": {"name": "r²SCAN+U+rVV10 without spin–orbit coupling or phonons, as the bare bands' conductivity masses, averaged over each edge's carriers at 300 K", "program": "The DFT code and BoltzTraP2 26.3.1", "known_error": "We have no test on magnets or on bands as narrow as its electrons', whose masses depend strongly on the functional and the U, and whose real carriers often hop as small polarons."}, "notes": ["A carrier's mass is the harmonic mean over directions.", "The distance to the next band is the least at one k-point, among the states within 0.1 eV of the edge.", "Spin–orbit coupling on its heavy atoms can change the masses markedly.", "The moments are held in their order, which a real crystal may have lost at 300 K. Another order, even of nearly the same energy, can halve or double a heavy mass.", "Values are capped at 50 mₑ. A heavier mass is only rough, and the interpolation's noise can make it far too light.", "These masses can depend strongly on the U, and with the same U two codes differed by a quarter in one of our tests. Real carriers in such a crystal may hop as small polarons, which are left out.", "The remaining notes are on the crystal's structure and ground state.", "Nearly all the compounds of Fr from which the hull is built are copies of like elements' compounds, so a missing competing phase is likelier than usual.", "In our tests on five chlorides and bromides, the gap in r²SCAN with a U was up to 1.5 eV too narrow.", "With spin–orbit coupling a gap in r²SCAN+U+rVV10 is usually too narrow, so it needn't be nearer the real one than the gap without.", "r²SCAN+U+rVV10 can choose the wrong magnetic order, or give one to a crystal that really has none."], "caution": "Some of these results are doubtful; see the notes after them.", "structure": {"cell": {"a": 11.798, "b": 12.117, "c": 10.809}, "sites": [["Fr", "8b", 0.25, 0.25, 0], ["V", "4a", 0, 0, 0.2069], ["I", "4a", 0, 0, 0.9672], ["I", "8c", 0, 0.2292, 0.2414], ["I", "8d", 0.2229, 0, 0.2644]], "relaxed_in": "r²SCAN+U+rVV10 (U = 1 eV on V)", "starting_structure": "a guess, made by putting other elements into another crystal's structure, with its cell estimated from like compounds, by learned potentials and a fit to DFT's volumes"}, "values": {"electron_mass_mₑ": "over 50", "electron_masses_by_direction_mₑ": {"along a": 23, "along c": "over 50", "along b": "over 50"}, "electron_density_of_states_mass_mₑ": 15, "effective_density_of_conduction_states_at_300_K_per_cm3": 1.5e+21, "distance_to_the_next_conduction_band_of_its_spin_eV": 0.28, "hole_mass_mₑ": 1.9, "hole_masses_by_direction_mₑ": {"along b": 0.89, "along c": 2.4, "along a": 39}, "hole_density_of_states_mass_mₑ": 2.7, "effective_density_of_valence_states_at_300_K_per_cm3": 1.1e+20, "distance_to_the_next_valence_band_of_its_spin_eV": 0.03}, "ground_state": {"method": "r²SCAN+U+rVV10", "program": "dft", "energy_above_hull_meV_per_atom": 65, "magnetic_order": "antiferromagnetic"}, "notes_on_the_results": {"notes": ["Electrons: 23.3 mₑ along a, 170 along c and 600 along b, with a harmonic mean of 59. Their density-of-states mass, with all bands and valleys, is 15.3 mₑ. At the edge's own wavevector, the next band of its spin lies 0.36 eV higher. Among the states within 0.1 eV of the edge, that vertical distance falls to about 0.28 eV.", "The gap of these bands, 1.10 eV, is well under HSE06's, 1.98, but HSE06 can overstate the gaps of such compounds, so either may be the nearer.", "The magnetic cell is twice as large as the crystal's primitive cell. That folds the bands, so the next band can be the same one, brought from another wavevector.", "The remaining notes are on the crystal's structure and ground state.", "The ground state's band edges weren't searched for again with spin–orbit coupling, so its gap with that may be too wide."]}, "run_times": {"this_property": ["r²SCAN+U+rVV10 single point with band energies, 6 runs (16 atoms, 64 k-points, spin-polarised): from 2.7 min (bands at 1 k-point) to 20 min (bands at 320 k-points) on 16 vCPUs (Intel Xeon), summing to 72 min.", "BoltzTraP2, band interpolation and Boltzmann transport (16 atoms, 14 bands, 272 irreducible k-points): 4 s on 4 vCPUs (AMD EPYC).", "Together these used 19 vCPU-hours."]}}